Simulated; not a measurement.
{"formula": "PbCo(SeO3)2", "space_group": "Pna2_1", "property": "magnetic ground state among collinear orders", "method": {"name": "r²SCAN+U (U = 2.3 eV on Co)", "program": "dft", "known_error": "On oxides and halides with a U in our tests, it told rightly whether a magnet has a net moment or is an antiferromagnet in 158 of 184, missed measured ordered moments by 0.3 μB on average, and gave an order to 10 of 11 that really have none. Its competing phases and elements may have used any of our builds. Put on one zero, their energies agreed within 0.13 meV per atom in nine of ten, but about one magnetic run in fifty ended in another state."}, "notes": ["The moments are spins alone, and a site's is that within a sphere whose radius is about 0.4 of its atom's shortest bond.", "A label such as O3 counts that element's sites, in the structure's order.", "The values with spin–orbit coupling rest on a further run, with no atom moved and the spins started along c. All the others leave it out.", "In our tests on oxides, the gap in r²SCAN with a U missed measured ones by 0.5 eV on average, and was about as often too wide as too narrow.", "With spin–orbit coupling a gap in r²SCAN+U is usually too narrow, so it needn't be nearer the real one than the gap without.", "With a U, an order of the d orbitals can distort a crystal far more than it really does."], "caution": "Some of these results are doubtful; see the notes after them.", "values": {"magnetic_order": "antiferromagnetic", "kind_of_order_is_decided_in_this_method": true, "net_moment_μB_per_formula_unit": 0.0, "site_moments_μB": {"Co": [2.6, -2.6], "O3": [0.04, -0.04]}, "with_spin_orbit": {"sizes_of_spin_moments_μB": {"Co": 2.6}}, "without_it_on_the_same_k_points": {"sizes_of_spin_moments_μB": {"Co": 2.6}}, "list_of_orders": [{"order": "the ground state's order (spins opposed in none of the Co–Co pairs at 4.84 Å, none at 6.09 Å, all at 6.24 Å and all at 6.47 Å)", "energy_meV_per_magnetic_atom": -3.7}, {"order": "spins opposed in half of the Co–Co pairs at 4.84 Å, half at 6.09 Å, half at 6.24 Å and half at 6.47 Å", "energy_meV_per_magnetic_atom": -3.5}, {"order": "spins opposed in half of the Co–Co pairs at 4.84 Å, half at 6.09 Å, half at 6.24 Å and none at 6.47 Å", "energy_meV_per_magnetic_atom": -3.3}, {"order": "spins opposed in half of the Co–Co pairs at 4.84 Å, half at 6.09 Å, half at 6.24 Å and all at 6.47 Å", "energy_meV_per_magnetic_atom": -3.3}, {"order": "spins opposed in all of the Co–Co pairs at 4.84 Å, all at 6.09 Å, all at 6.24 Å and none at 6.47 Å", "energy_meV_per_magnetic_atom": -3.3}, {"order": "parallel spins", "energy_meV_per_magnetic_atom": 0}]}, "structure": {"cell": {"a": 12.831, "b": 7.97, "c": 5.488}, "sites": [["Pb", "4a", 0.122, 0.0035, 0], ["Co", "4a", 0.0964, 0.6965, 0.4948], ["Se", "4a", 0.0728, 0.2957, 0.4953], ["Se", "4a", 0.2092, 0.4918, 0.9939], ["O", "4a", 0.0106, 0.193, 0.7334], ["O", "4a", 0.0118, 0.1949, 0.2535], ["O", "4a", 0.0128, 0.481, 0.4954], ["O", "4a", 0.1604, 0.9383, 0.4903], ["O", "4a", 0.2114, 0.6247, 0.2367], ["O", "4a", 0.2108, 0.625, 0.7502]], "relaxed_in": "r²SCAN+U (U = 2.3 eV on Co)", "starting_structure": "a measured one from the Crystallography Open Database"}, "ground_state": {"method": "r²SCAN+U", "program": "dft", "energy_above_hull_meV_per_atom": 0}, "notes_on_the_results": {"notes": ["By their coarse meshes of k-points, the list's energies can be several meV off.", "The crystal's relaxation began in space group Pnma with 40 atoms in the primitive cell, and didn't keep that symmetry.", "Spins are parallel out to 6.09 Å, and opposed in all of the Co–Co pairs at 6.24 Å and in all at 6.47 Å. The spins form (100) layers 2.5 to 3.9 Å apart, two up and two down.", "This is the lowest state found from 13 collinear starts. The list's distances and energies, per Co, are from rougher runs with fewer k-points, on the structure relaxed from parallel spins. With the two compared states relaxed and with the full k-points, this state lies 3.7 meV per Co below parallel spins. The list leaves out further states, from −2.0 up.", "The electrons with a U may settle in several states, and this is the lowest that a search found in this cell. The orbitals with a U have less symmetry than the starting structure, and the atoms were free to follow.", "The ground state's band edges weren't searched for again with spin–orbit coupling, so its gap with that may be too wide."]}}